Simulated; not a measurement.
{"formula": "LiLa2MnSe5", "space_group": "Cmc2_1", "property": "orbital make-up of the electronic states", "method": {"name": "r²SCAN, with Löwdin's projections of the states", "program": "our DFT code", "known_error": "In our tests on 61 crystals, our DFT code and VASP agreed within 0.05 eV on a centre and 1 point on a share nine times in ten, but another choice of orbitals often changes a share by 10 to 60% of itself, and typically moves a centre by 0.1 eV, or by 0.3 for an early metal's d and 0.7 for a metal's p."}, "notes": ["Our DFT code projects the states on free atoms' orbitals, made orthogonal by Löwdin's method, and our own script averages over energy, so counts and shares are approximate.", "A shell's centre is the mean energy of the middle 80% of its filled states, over all its element's atoms, and its marks are the means around their 10% and 90% points. Its count includes its share of the bonds, so a formally empty shell has one too.", "Energies are from the valence-band top, and states are counted down to −12 eV, or −17 for La 5d and Se 4p. A shell may have gaps between its marks, so its centre is a mean and needn't be a level. Weight in a distant band can pull a mark far out, and the centre too.", "The shares of the highest filled and the lowest empty state are means over any states that are degenerate with them. Those within 0.3 eV can differ, since a flatter band nearby can outweigh that state.", "The rest of the states lies in shells that aren't named, such as most elements' outer s, or in no orbital, as between the atoms. Most metals' empty p shells aren't projected on, so their neighbours' counts and shares take in part of that weight.", "The d shell of La is wide enough to take in part of the neighbours' states, so its weight in the filled states can be too high.", "The f shell of La is empty in the free atom, so its count is mixed in from other states, and its weight in the filled states depends much on the projection.", "These states are calculated without spin–orbit coupling, which would split Se 4p.", "The remaining notes are on the crystal's structure and ground state.", "r²SCAN can choose the wrong magnetic order, or give one to a crystal that really has none."], "caution": "The crystal's structure or ground state is in some doubt; see the notes after the results.", "structure": {"cell": {"a": 4.198, "b": 17.971, "c": 11.351}, "sites": [["Li", "4a", 0, 0.2202, 0], ["La", "4a", 0, 0.1099, 0.3056], ["La", "4a", 0, 0.126, 0.686], ["Mn", "4a", 0, 0.4069, 0.4828], ["Se", "4a", 0, 0.0317, 0.0544], ["Se", "4a", 0, 0.2967, 0.3423], ["Se", "4a", 0, 0.3139, 0.6485], ["Se", "4a", 0, 0.3574, 0.9967], ["Se", "4a", 0, 0.4806, 0.2959]], "relaxed_in": "r²SCAN", "starting_structure": "a calculated one from the Alexandria database"}, "values": {"filled_shells": {"La 5d": {"electrons_per_atom": 1.8, "centre_eV": null, "lower_mark_eV": null, "upper_mark_eV": -1.2}, "La 4f": {"electrons_per_atom": 0.2, "centre_eV": -1.57, "lower_mark_eV": -3.2, "upper_mark_eV": -0.6}, "Mn 3d": {"electrons_per_atom": 5.3, "centre_eV": -3.04, "lower_mark_eV": -4.1, "upper_mark_eV": -1.2}, "Se 4p": {"electrons_per_atom": 4.7, "centre_eV": -2.34, "lower_mark_eV": -4.1, "upper_mark_eV": -0.8}}, "shares_within_0.3_eV_of_the_valence_band_top_percent": {"Se 4p": 83, "Mn 3d": 8, "La 5d": 3, "La 4f": 2, "the rest": 3}, "shares_within_0.3_eV_of_the_conduction_band_bottom_percent": {"Se 4p": 54, "Mn 3d": 31, "La 5d": 7, "La 4f": 2, "the rest": 6}, "shares_of_the_highest_filled_state_percent": {"Se 4p": 89, "Mn 3d": 7, "La 5d": 2, "the rest": 2}, "shares_of_the_lowest_empty_state_percent": {"Se 4p": 53, "Mn 3d": 34, "La 5d": 6, "La 4f": 2, "the rest": 6}}, "ground_state": {"method": "r²SCAN", "program": "our DFT code", "energy_above_hull_meV_per_atom": 4, "magnetic_order": "antiferromagnetic"}, "notes_on_the_results": {"notes": ["Part of La 5d lies far down, among the s bands, which pull its lower mark down to −11.5 eV, and can pull its centre too, which comes out at −3.37 eV, so neither is given as a value.", "The remaining notes are on the crystal's structure and ground state.", "Calculated moments can open a gap as narrow as this crystal's in one that is really a metal, as r²SCAN's do in TaSe₂, though a real gap may also be wider."]}, "run_times": {"this_property": ["Our DFT code, r²SCAN single point with density of states (36 atoms, 48 k-points, 245-point k-mesh for the density of states, spin-polarised): 10 min on 16 vCPUs (Intel Xeon)."]}}